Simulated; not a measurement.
{"formula": "Cs2Ac2US6", "space_group": "C2/m", "property": "relaxed structure and formation energy", "method": {"name": "r²SCAN+rVV10", "program": "dft", "known_error": "On compounds of Pa to Cm in our tests, with or without rVV10, it missed over 50 measured formation enthalpies by 0.07 to 0.08 eV per atom and 147 volumes by 2.2% on average."}, "notes": ["A learned potential took the relaxation's first steps, and DFT finished it. No distortion of lower symmetry was looked for, except any that an order of spins or orbitals brings, so the crystal may be unstable against one.", "The values with spin–orbit coupling rest on a further run, with no atom moved and the spins started along c. All the others leave it out. With Pa to Cm we haven't tested the coupling's effect on the formation energy against measurement, and it can differ much between functionals and between programs.", "The hull is built from a list of measured and predicted phases of these elements, in the same method. Most of those were relaxed by a learned potential and then loosely by DFT, which in a few left the potential's cell as it was.", "In our tests the cohesive energies of Th to Cm missed by up to 1 eV per atom.", "A label such as S1 counts that element's sites, in the structure's order.", "The formation energy is relative to bcc Cs, fcc Ac, α-U and orthorhombic S₈.", "Our list of phases has no other structure of this formula, so none was compared.", "A partly filled 5f shell has several states in r²SCAN, and a calculation can end in one that is up to 0.1 eV per atom above the lowest, with another gap and another ranking of the magnetic orders.", "The moments on uranium are the spins alone, without the orbital moment, which opposes the spin and is usually as large or larger. The real moments on uranium, and their order, may be quite different, or they may vanish.", "Actinium and uranium have no stable isotopes, so this crystal is radioactive.", "With spin–orbit coupling a gap in r²SCAN+rVV10 is usually too narrow, so it needn't be nearer the real one than the gap without.", "r²SCAN+rVV10 can choose the wrong magnetic order, or give one to a crystal that really has none."], "caution": "Some of these results are doubtful; see the notes after them.", "structure": {"cell": {"a": 7.504, "b": 12.841, "c": 8.514, "beta": 107.12}, "sites": [["Cs", "4g", 0, 0.1707, 0], ["Ac", "4h", 0, 0.3342, 0.5], ["U", "2c", 0, 0, 0.5], ["S", "4i", 0.2408, 0, 0.3156], ["S", "8j", 0.2161, 0.1558, 0.6844]], "relaxed_in": "r²SCAN+rVV10", "before_relaxation": {"source": "a calculated one from the Alexandria database", "space_group": "C2/m", "cell": {"a": 7.554, "b": 12.932, "c": 8.602, "beta": 106.92}, "sites": [["Cs", "4g", 0, 0.1691, 0], ["Ac", "4h", 0, 0.3345, 0.5], ["U", "2c", 0, 0, 0.5], ["S", "4i", 0.2427, 0, 0.3192], ["S", "8j", 0.2132, 0.1557, 0.6797]]}}, "values": {"formation_energy_eV_per_atom": -2.054, "energy_above_hull_meV_per_atom": 59, "cohesive_energy_eV_per_atom": 5.12, "band_gap_eV": 0.84, "gap_is_direct": false, "least_direct_gap_eV": 0.87, "density_g_per_cm3": 4.87, "volume_Å3_per_atom": 35.64, "magnetic_order": "ferromagnetic", "kind_of_order_is_decided_in_this_method": false, "net_moment_μB_per_formula_unit": 2.0, "formation_energy_with_spin_orbit_eV_per_atom": -2.056, "band_gap_with_spin_orbit_eV": 0.72, "dimensions_of_bonding": 3, "is_polar": false, "nearest_neighbours_Å": {"U–S": 2.72, "Ac–S": 2.97, "Cs–S": 3.53}, "neighbours": {"Cs": "6 S (4 at 3.53 and 2 at 3.65 Å)", "Ac": "6 S (2 at 2.97 and 4 at 3.00 Å) [AcS₆ octahedron, angles 78 to 98°]", "U": "6 S (2 at 2.72 and 4 at 2.76 Å) [US₆ octahedron, angles 87 to 93°]", "S1": "1 U at 2.72 Å, 2 Ac at 3.00 Å and 2 Cs at 3.53 Å", "S2": "1 U at 2.76 Å, 2 Ac at 2.97 and 3.00 Å and 2 Cs at 3.53 and 3.65 Å"}, "lowest_mixture_of_other_formulas": [{"formula": "CsAcS2", "space_group": "P6_3/mmc", "share_of_atoms": 0.485, "formation_energy_eV_per_atom": -2.192, "structure_is_by_analogy": true}, {"formula": "Cs2U2S5", "space_group": "Cmce", "share_of_atoms": 0.273, "formation_energy_eV_per_atom": -1.762, "structure_is_from": "Alexandria"}, {"formula": "Ac2US5", "space_group": "Pnma", "share_of_atoms": 0.242, "formation_energy_eV_per_atom": -2.349, "structure_is_by_analogy": true}], "energy_above_that_mixture_meV_per_atom": 59}, "notes_on_the_results": {"notes": ["Through its 6 S, Ac shares edges with 3 Ac and 3 U. Through its 6 S, U shares edges with 6 Ac. That count leaves out Cs.", "The magnetic order is undecided, since the lowest states are too close to rank with confidence. The spins lie 7.4 Å or more apart and hardly couple, so they would be paramagnetic at all but the lowest temperatures.", "The band gap is indirect, from a point near k = (0.71, 0, −0.42) to the zone-boundary point k = (0, 1, 0). Both edges of the gap belong to the majority spin. The least direct gap within one spin lies at the zone-boundary point k = (0, 1, 0). r²SCAN puts the filled 5f levels of uranium too high and the empty ones too low, so the real gap may be much wider than r²SCAN's. Here k is in the reciprocal axes of the conventional cell."]}, "run_times": {"relaxation_and_ground_state": ["The learned potential PET-OMat, first guess at the structure, which DFT may not use (11 atoms): 7 s on 4 vCPUs (Intel Xeon).", "r²SCAN+rVV10 single point, 2 runs (11 atoms): 43 s (48 k-points, light settings) and 2.7 min (3×3×3 k-mesh, spin-polarised) on 4 vCPUs (Intel Xeon).", "r²SCAN+rVV10 single point, 9 runs (spin-polarised): from 10 s (11 atoms, 4×4×4 k-mesh, light settings) to 54 s (22 atoms, 30 k-points, light settings) on 16 vCPUs, summing to 3.8 min.", "r²SCAN+rVV10 relaxation, 3 runs (spin-polarised): from 82 s (11 atoms, 100 k-points, 2 steps) to 4.3 min (22 atoms, 50 k-points, 2 steps) on 16 vCPUs, summing to 8.1 min.", "r²SCAN+rVV10 single point with band energies, 4 runs (11 atoms, spin-polarised): from 20 s (32 k-points, bands at 15 k-points) to 74 s (100 k-points, bands at 75 k-points) on 16 vCPUs, summing to 2.6 min.", "r²SCAN+rVV10+SOC single point with band energies, 2 runs (11 atoms, 32 k-points): 4.5 min (bands at 15 k-points) and 13 min (with a search for the band edges over many further k-points) on 16 vCPUs (Intel Xeon).", "Together these used 8.8 vCPU-hours."]}}